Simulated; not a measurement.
{"series": "on hydroxylated hexagonal La₂O₃(0001), with 10.0 OH per nm²: first LaL₃ binds at O–H and loses L as HL; and in this step H₂O replaces the grafted group's L with OH, releasing HL", "what_changes": "the ligand L", "about": "These values are gathered from the members' own records, and the series may have further members that aren't given here. A pair of members is compared in the methods that have both. The methods disagree on it if two put it in opposite orders, each by more than any stated margin, and it's otherwise too close to tell if one is within that margin. Signs are counted likewise. A percentage is null where the mean size is within the margin. Agreement between methods doesn't show that they're right.", "quantities": [{"quantity": "the barrier from the lowest earlier minimum on the surface to the saddle, in eV"}, {"quantity": "the largest rise on the whole way from the reactants to the products, any desorption included, in eV", "methods_and_checks": ["Plane-wave PAW DFT on slabs in the DFT code, with no zero-point terms. A learned potential proposed the structures, r²SCAN+rVV10 converged them, and any other method is a single point on those. This sort of step missed our check against measurements. Against 4 measured apparent activation energies, of silanes with silica's OH and of water with Al–CH₃, with zero-point terms added, r²SCAN+rVV10 was off by 0.27 eV on average (31% of their mean size), and too low in 2. On the same structures the error was 0.26 eV (30%) in HSE06-D3(BJ), 0.28 eV (33%) in rev-vdW-DF2, 0.48 eV (56%) in RPBE. Of 5 differences over 0.3 eV between those cases, r²SCAN+rVV10 had the right sign in 3, and was off by 0.45 eV (55%) on average. One reference was measured in supercritical CO₂, and one is our slope through two measured rates. No barrier of a metal precursor, or on a nitride, was checked. As a rough test of energies, one molecule's ligand exchanges in r²SCAN+rVV10 released this share of a whole cycle's measured heat, which includes the film's condensation: 72% for Al₂O₃. RPBE has no dispersion term, so can put a state that dispersion binds, as it does a large adsorbed molecule, far too high. The methods' agreement is therefore also counted without it."], "members": [{"member": "Cp", "note": "Its own record lists a doubt. It counts from the gas bound at another site.", "r²SCAN+rVV10": 1.23, "HSE06-D3(BJ)": 1.26, "rev-vdW-DF2": 0.99, "RPBE": 0.7, "ωB97M-V": 1.21}, {"member": "iPrCp", "note": "Its own record lists a doubt. It counts from the gas bound at another site. Its largest rise ends at a product far above its lowest.", "r²SCAN+rVV10": 1.75, "HSE06-D3(BJ)": 1.93, "rev-vdW-DF2": 1.46, "RPBE": 0.58, "ωB97M-V": 1.75}], "agreement": {"margin": 0.03, "all methods but RPBE": {"on_each_member's_sign": {"agree": 2, "disagree": 0}, "on_each_pair's_order": {"agree": 1, "disagree": 0}}, "all methods": {"on_each_member's_sign": {"agree": 2, "disagree": 0}, "on_each_pair's_order": {"agree": 0, "disagree": 1}}, "HSE06-D3(BJ) against r²SCAN+rVV10": {"on_each_member's_sign": {"agree": 2, "disagree": 0}, "on_each_pair's_order": {"agree": 1, "disagree": 0}, "mean_difference": 0.105, "mean_absolute_difference_as_percent_of_the_mean_size": 7.0, "mean_absolute_difference_in_changes_between_members_as_percent_of_their_mean_size": 28.8}, "rev-vdW-DF2 against r²SCAN+rVV10": {"on_each_member's_sign": {"agree": 2, "disagree": 0}, "on_each_pair's_order": {"agree": 1, "disagree": 0}, "mean_difference": -0.265, "mean_absolute_difference_as_percent_of_the_mean_size": 17.8, "mean_absolute_difference_in_changes_between_members_as_percent_of_their_mean_size": 9.6}, "ωB97M-V against r²SCAN+rVV10": {"on_each_member's_sign": {"agree": 2, "disagree": 0}, "on_each_pair's_order": {"agree": 1, "disagree": 0}, "mean_difference": -0.01, "mean_absolute_difference_as_percent_of_the_mean_size": 0.7, "mean_absolute_difference_in_changes_between_members_as_percent_of_their_mean_size": 3.8}, "RPBE against r²SCAN+rVV10": {"on_each_member's_sign": {"agree": 2, "disagree": 0}, "on_each_pair's_order": {"agree": 0, "disagree": 1}, "mean_difference": -0.85, "mean_absolute_difference_as_percent_of_the_mean_size": 57.0, "mean_absolute_difference_in_changes_between_members_as_percent_of_their_mean_size": 123.1}}}, {"quantity": "the saddle's energy from the gas, in eV"}, {"quantity": "the adsorption energy, in eV", "methods_and_checks": ["Plane-wave PAW DFT on slabs in the DFT code, with no zero-point terms. A learned potential proposed the structures, r²SCAN+rVV10 converged them, and any other method is a single point on those. This sort of step missed our check against measurements. Against 4 measured apparent activation energies, of silanes with silica's OH and of water with Al–CH₃, with zero-point terms added, r²SCAN+rVV10 was off by 0.27 eV on average (31% of their mean size), and too low in 2. On the same structures the error was 0.26 eV (30%) in HSE06-D3(BJ), 0.28 eV (33%) in rev-vdW-DF2, 0.48 eV (56%) in RPBE. Of 5 differences over 0.3 eV between those cases, r²SCAN+rVV10 had the right sign in 3, and was off by 0.45 eV (55%) on average. One reference was measured in supercritical CO₂, and one is our slope through two measured rates. No barrier of a metal precursor, or on a nitride, was checked. As a rough test of energies, one molecule's ligand exchanges in r²SCAN+rVV10 released this share of a whole cycle's measured heat, which includes the film's condensation: 72% for Al₂O₃. RPBE has no dispersion term, so can put a state that dispersion binds, as it does a large adsorbed molecule, far too high. The methods' agreement is therefore also counted without it."], "members": [{"member": "Cp", "note": "Its own record lists a doubt. In its adsorbed state a bond of the surface's own has already changed.", "r²SCAN+rVV10": -1.03, "HSE06-D3(BJ)": -0.93, "rev-vdW-DF2": -0.91, "RPBE": -0.35, "ωB97M-V": -0.94}, {"member": "iPrCp", "note": "Its own record lists a doubt. Its largest rise ends at a product far above its lowest.", "r²SCAN+rVV10": -0.8, "HSE06-D3(BJ)": -0.7, "rev-vdW-DF2": -0.69, "RPBE": -0.17, "ωB97M-V": -0.74}], "agreement": {"margin": 0.03, "all methods but RPBE": {"on_each_member's_sign": {"agree": 2, "disagree": 0}, "on_each_pair's_order": {"agree": 1, "disagree": 0}}, "all methods": {"on_each_member's_sign": {"agree": 2, "disagree": 0}, "on_each_pair's_order": {"agree": 1, "disagree": 0}}, "HSE06-D3(BJ) against r²SCAN+rVV10": {"on_each_member's_sign": {"agree": 2, "disagree": 0}, "on_each_pair's_order": {"agree": 1, "disagree": 0}, "mean_difference": 0.1, "mean_absolute_difference_as_percent_of_the_mean_size": 10.9, "mean_absolute_difference_in_changes_between_members_as_percent_of_their_mean_size": 0.0}, "rev-vdW-DF2 against r²SCAN+rVV10": {"on_each_member's_sign": {"agree": 2, "disagree": 0}, "on_each_pair's_order": {"agree": 1, "disagree": 0}, "mean_difference": 0.115, "mean_absolute_difference_as_percent_of_the_mean_size": 12.6, "mean_absolute_difference_in_changes_between_members_as_percent_of_their_mean_size": 4.3}, "ωB97M-V against r²SCAN+rVV10": {"on_each_member's_sign": {"agree": 2, "disagree": 0}, "on_each_pair's_order": {"agree": 1, "disagree": 0}, "mean_difference": 0.075, "mean_absolute_difference_as_percent_of_the_mean_size": 8.2, "mean_absolute_difference_in_changes_between_members_as_percent_of_their_mean_size": 13.0}, "RPBE against r²SCAN+rVV10": {"on_each_member's_sign": {"agree": 2, "disagree": 0}, "on_each_pair's_order": {"agree": 1, "disagree": 0}, "mean_difference": 0.655, "mean_absolute_difference_as_percent_of_the_mean_size": 71.6, "mean_absolute_difference_in_changes_between_members_as_percent_of_their_mean_size": 21.7}}}, {"quantity": "the reaction energy, in eV", "methods_and_checks": ["Plane-wave PAW DFT on slabs in the DFT code, with no zero-point terms. A learned potential proposed the structures, r²SCAN+rVV10 converged them, and any other method is a single point on those. This sort of step missed our check against measurements. Against 4 measured apparent activation energies, of silanes with silica's OH and of water with Al–CH₃, with zero-point terms added, r²SCAN+rVV10 was off by 0.27 eV on average (31% of their mean size), and too low in 2. On the same structures the error was 0.26 eV (30%) in HSE06-D3(BJ), 0.28 eV (33%) in rev-vdW-DF2, 0.48 eV (56%) in RPBE. Of 5 differences over 0.3 eV between those cases, r²SCAN+rVV10 had the right sign in 3, and was off by 0.45 eV (55%) on average. One reference was measured in supercritical CO₂, and one is our slope through two measured rates. No barrier of a metal precursor, or on a nitride, was checked. As a rough test of energies, one molecule's ligand exchanges in r²SCAN+rVV10 released this share of a whole cycle's measured heat, which includes the film's condensation: 72% for Al₂O₃. RPBE has no dispersion term, so can put a state that dispersion binds, as it does a large adsorbed molecule, far too high. The methods' agreement is therefore also counted without it."], "members": [{"member": "Cp", "note": "Its own record lists a doubt.", "r²SCAN+rVV10": 0.2, "HSE06-D3(BJ)": 0.33, "rev-vdW-DF2": 0.08, "RPBE": -0.43, "ωB97M-V": 0.26}, {"member": "iPrCp", "note": "Its own record lists a doubt. Its largest rise ends at a product far above its lowest.", "r²SCAN+rVV10": 0.28, "HSE06-D3(BJ)": 0.61, "rev-vdW-DF2": 0.22, "RPBE": -0.53, "ωB97M-V": 0.34}], "agreement": {"margin": 0.03, "all methods but RPBE": {"on_each_member's_sign": {"agree": 2, "disagree": 0}, "on_each_pair's_order": {"agree": 1, "disagree": 0}}, "all methods": {"on_each_member's_sign": {"agree": 0, "disagree": 2}, "on_each_pair's_order": {"agree": 0, "disagree": 1}}, "HSE06-D3(BJ) against r²SCAN+rVV10": {"on_each_member's_sign": {"agree": 2, "disagree": 0}, "on_each_pair's_order": {"agree": 1, "disagree": 0}, "mean_difference": 0.23, "mean_absolute_difference_as_percent_of_the_mean_size": 95.8, "mean_absolute_difference_in_changes_between_members_as_percent_of_their_mean_size": 250.0}, "rev-vdW-DF2 against r²SCAN+rVV10": {"on_each_member's_sign": {"agree": 2, "disagree": 0}, "on_each_pair's_order": {"agree": 1, "disagree": 0}, "mean_difference": -0.09, "mean_absolute_difference_as_percent_of_the_mean_size": 37.5, "mean_absolute_difference_in_changes_between_members_as_percent_of_their_mean_size": 75.0}, "ωB97M-V against r²SCAN+rVV10": {"on_each_member's_sign": {"agree": 2, "disagree": 0}, "on_each_pair's_order": {"agree": 1, "disagree": 0}, "mean_difference": 0.06, "mean_absolute_difference_as_percent_of_the_mean_size": 25.0, "mean_absolute_difference_in_changes_between_members_as_percent_of_their_mean_size": 0.0}, "RPBE against r²SCAN+rVV10": {"on_each_member's_sign": {"agree": 0, "disagree": 2}, "on_each_pair's_order": {"agree": 0, "disagree": 1}, "mean_difference": -0.72, "mean_absolute_difference_as_percent_of_the_mean_size": 300.0, "mean_absolute_difference_in_changes_between_members_as_percent_of_their_mean_size": 225.0}}}]}